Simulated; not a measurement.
{"formula": "FrK2H3", "space_group": "P-3m1", "property": "relaxed structure and formation energy", "method": {"name": "r²SCAN+rVV10", "program": "dft", "known_error": "On compounds with a large volume per atom in our tests, it missed measured formation enthalpies by 0.06 eV per atom and volumes by 1.7% on average."}, "notes": ["A learned potential took the relaxation's first steps, and DFT finished it. No distortion of lower symmetry was looked for, except any that an order of spins or orbitals brings, so the crystal may be unstable against one.", "The values with spin–orbit coupling rest on a further run, with no atom moved. All the others leave it out.", "The hull is built from a list of measured and predicted phases of these elements, in the same method. Most of those were relaxed by a learned potential and then loosely by DFT, which in a few left the potential's cell as it was.", "The formation energy leaves out zero-point energy, which matters with so much hydrogen.", "A label such as H1 counts that element's sites, in the structure's order.", "The formation energy is relative to bcc Fr (a calculated form, as the solid has never been made), bcc K and H₂ molecules.", "Our list of phases has no other structure of this formula, so none was compared.", "Nearly all the compounds of Fr from which the hull is built are copies of like elements' compounds, so a missing competing phase is likelier than usual.", "Francium has no stable isotope, so this crystal is radioactive.", "The gap in r²SCAN+rVV10 is typically 20 to 30% too narrow, by our tests."], "structure": {"cell": {"a": 4.143, "c": 10.304}, "sites": [["Fr", "1a", 0, 0, 0], ["K", "2d", "1/3", "2/3", 0.3472], ["H", "1b", 0, 0, 0.5], ["H", "2d", "1/3", "2/3", 0.8031]], "relaxed_in": "r²SCAN+rVV10", "before_relaxation": {"source": "a guess, made by putting other elements into another crystal's structure, with its cell estimated from like compounds, by learned potentials and a fit to DFT's volumes", "space_group": "P-3m1", "cell": {"a": 4.218, "c": 10.439}, "sites": [["Fr", "1a", 0, 0, 0], ["K", "2d", "1/3", "2/3", 0.3475], ["H", "1b", 0, 0, 0.5], ["H", "2d", "1/3", "2/3", 0.8062]]}}, "values": {"formation_energy_eV_per_atom": -0.263, "energy_above_hull_meV_per_atom": 19, "band_gap_eV": 2.65, "gap_is_direct": false, "least_direct_gap_eV": 2.68, "density_g_per_cm3": 3.3, "volume_Å3_per_atom": 25.53, "magnetic_order": "none", "formation_energy_with_spin_orbit_eV_per_atom": -0.265, "band_gap_with_spin_orbit_eV": 2.64, "least_direct_gap_with_spin_orbit_eV": 2.67, "dimensions_of_bonding": 3, "is_polar": false, "nearest_neighbours_Å": {"K–H": 2.85, "Fr–H": 3.14}, "neighbours": {"Fr": "6 H at 3.14 Å [FrH₆ octahedron, angles 83 to 97°]", "K": "6 H (3 at 2.85 and 3 at 2.86 Å) [KH₆ octahedron, angles 87 to 93°]", "H1": "6 K at 2.86 Å", "H2": "3 K at 2.85 Å and 3 Fr at 3.14 Å"}, "shortest_distances_of_other_pairs_Å": {"K–K": 3.95}, "lowest_mixture_of_other_formulas": [{"formula": "KH", "space_group": "Fm-3m", "share_of_atoms": 0.667, "formation_energy_eV_per_atom": -0.309, "structure_is_from": "the Materials Project"}, {"formula": "FrH", "space_group": "Fm-3m", "share_of_atoms": 0.333, "formation_energy_eV_per_atom": -0.226, "structure_is_by_analogy": true}], "energy_above_that_mixture_meV_per_atom": 19}, "notes_on_the_results": {"notes": ["The relaxed crystal is itself among the listed phases, one built by analogy with a form of CsK₂H₃.", "No moments survive from a start with parallel spins.", "The band gap is indirect, from A to L. The least direct gap lies at A."]}, "run_times": {"relaxation_and_ground_state": ["The learned potential PET-MAD, first guess at the structure, which DFT may not use (6 atoms): 12 s on 4 vCPUs (Intel Xeon).", "r²SCAN+rVV10 single point, 2 runs (6 atoms): 6 s (50 k-points) and 14 s (72 k-points, spin-polarised) on 4 vCPUs.", "r²SCAN+rVV10 relaxation, 2 runs (6 atoms): 16 s (243 k-points, 2 steps) and 30 s (72 k-points, 6 steps) on 4 vCPUs (Intel Xeon).", "r²SCAN+rVV10 single point with band energies, 2 runs (6 atoms, 72 k-points): 6 s (bands at 11 k-points) and 27 s (bands at 59 k-points) on 4 vCPUs (Intel Xeon).", "r²SCAN+rVV10+SOC single point with band energies (6 atoms, 50 k-points, bands at 7 k-points): 36 s on 4 vCPUs (Intel Xeon).", "Together these used 9.8 vCPU-minutes."]}}